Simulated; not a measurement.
{"formula": "SrPd3S4", "space_group": "Pm-3n", "property": "orbital make-up of the electronic states", "method": {"name": "r²SCAN, with Löwdin's projections of the states", "program": "our DFT code", "known_error": "In our tests on 61 crystals, our DFT code and VASP agreed within 0.05 eV on a centre and 1 point on a share nine times in ten, but another choice of orbitals often changes a share by 10 to 60% of itself, and typically moves a centre by 0.1 eV, or by 0.3 for an early metal's d and 0.7 for a metal's p."}, "notes": ["Our DFT code projects the states on free atoms' orbitals, made orthogonal by Löwdin's method, and our own script averages over energy, so counts and shares are approximate.", "A shell's centre is the mean energy of the middle 80% of its filled states, over all its element's atoms, and its marks are the means around their 10% and 90% points. Its count includes its share of the bonds, so a formally empty shell has one too.", "Energies are from the Fermi level, and states are counted down to −12 eV, or −17 for S 3p. A shell may have gaps between its marks, so its centre is a mean and needn't be a level. Weight in a distant band can pull a mark far out, and the centre too.", "Densities of states are of both spins, and are converged to about 5%, except beside narrow peaks and in dips. Those at the Fermi level are averaged over about 0.1 eV, so beside a steep edge they take in its tail.", "The rest of the states lies in shells that aren't named, such as most elements' outer s, or in no orbital, as between the atoms. Most metals' empty p shells aren't projected on, so their neighbours' counts and shares take in part of that weight.", "The empty d shell of Sr is projected on for the shares, and not for the counts.", "The d shell of Sr is wide enough to take in part of the neighbours' states, so its weight at the Fermi level can be too high."], "caution": "Some of these results are doubtful; see the notes after them.", "values": {"filled_shells": {"Pd 4d": {"electrons_per_atom": 8.9, "centre_eV": -2.4, "lower_mark_eV": -4.8, "upper_mark_eV": -0.7}, "S 3p": {"electrons_per_atom": 4.7, "centre_eV": -2.93, "lower_mark_eV": -5.2, "upper_mark_eV": -0.4}}, "states_at_the_fermi_level_per_eV_per_atom": 0.056, "mean_states_per_eV_per_atom_in_ranges_from_the_fermi_level": {"−1.5 to 0 eV": 1.1, "−0.3 to 0 eV": 0.84, "0 to 0.3 eV": 0.019, "0 to 1.5 eV": 0.17}, "shares_at_the_fermi_level_percent": {"S 3p": 54, "Pd 4d": 41, "Sr 4d": 2, "the rest": 4}, "states_at_the_fermi_level_per_eV_per_atom_of_its_element": {"Sr 4d": 0.009, "Pd 4d": 0.061, "S 3p": 0.06}}, "structure": {"cell": {"a": 6.744}, "sites": [["Sr", "2a", 0, 0, 0], ["Pd", "6c", 0.25, 0, 0.5], ["S", "8e", 0.25, 0.25, 0.25]], "relaxed_in": "r²SCAN", "starting_structure": "a calculated one from the Open Quantum Materials Database"}, "ground_state": {"method": "r²SCAN", "program": "our DFT code", "energy_above_hull_meV_per_atom": 44, "magnetic_order": "none"}, "notes_on_the_results": {"notes": ["Averaged over about 0.1 eV, the curve that gives the ranges' means has 0.169 at its own Fermi level, so the figures at the Fermi level depend much on how the states are smeared and sampled.", "Within 1.5 eV of the Fermi level the density of states, per eV and atom and averaged over about 0.1 eV, is highest (1.91) at −0.80 eV. It stays above half of that from −1.03 to −0.18 eV. Within 1.5 eV of the Fermi level it is lowest (0.020) at +0.15 eV.", "The remaining notes are on the crystal's structure and ground state.", "The ground state's bands, in r²SCAN, touch or overlap only slightly, and that functional can close a real gap."]}, "run_times": {"this_property": ["Our DFT code, r²SCAN single point with density of states, 2 runs (16 atoms, 6×6×6 k-mesh, 10×10×10 k-mesh for the density of states): 16 s each on 16 vCPUs (AMD EPYC).", "Of these, the runs added for the analysis of the shells (methods run: r²SCAN) used 4.3 vCPU-minutes.", "Of these, the runs added for the analysis of the Fermi level (methods run: r²SCAN) used 4.3 vCPU-minutes.", "A calculation may also rest on runs that weren't added for it."]}}